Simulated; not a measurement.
{"film": "CoSi", "face": "CoSi(100)", "precursor": "Co(CO)3(NO)", "co_reactants": ["SiH3CH3"], "about": "A calculated cycle of thermal atomic layer deposition (ALD), in growth on one face of the film itself, so it says nothing of nucleation on another material. Its values are calculated, and use a measurement only where they say so. The precursor and the process may never have been tried, and volatility wasn't calculated. * marks an adsorbed species, (g) a gas and (s) a solid. Formulas show which atoms are joined, and no multiple bonds.", "caveat": "In rev-vdW-DF2's tests of this slab with Cl, CO and an adatom, a finer k-mesh than the energies' moved an energy of adsorption by up to 0.008 eV (0.5%), a wider cell (where the site was the same) by 0.005 eV (0.3%), and more held layers by 0.01 eV (0.7%), where the percentages are of those energies' mean size. The clean slab has no moment in rev-vdW-DF2, but r²SCAN+rVV10 has a magnetic state that is 20 meV an atom lower, which isn't used.", "series": ["Thermal ALD on CoSi(100) with SiH3CH3, in which the metal's precursor changes", "Thermal ALD on CoSi(100) from Co(CO)3(NO), in which the co-reactant changes", "Thermal ALD from Co(CO)3(NO) and SiH3CH3, in which the film or its face changes"], "conditions": "Co(CO)3(NO) at 10 Pa for 2 s, then SiH3CH3 at 100 Pa for 10 s, each followed by 5 s in vacuum.", "method": {"slab": "The slab was cut from the crystal at rev-vdW-DF2's lattice (a = 4.419 Å), and is 7.5 Å thick, with its lowest 50% of atoms held and Co and Si outermost. In rev-vdW-DF2 it had the lowest surface energy, by only 1 to 3%, of 29 endings of 6 low-index faces that aren't polar, each in its smallest cell, at chemical potentials midway between those of the film's equilibria with its two neighbouring solids.", "dft": "Plane-wave PAW DFT in our DFT code. Each adsorbed fragment and each step was calculated alone on a slab about 11 to 14 Å wide. Learned potentials proposed poses and paths, and rev-vdW-DF2 gave the structures and the adsorbates' harmonic vibrations. r²SCAN+rVV10, optB88-vdW and RPBE are single points on those. optB88-vdW is close kin to rev-vdW-DF2, so their agreement shows little. RPBE has no dispersion, and can leave a molecule unbound on those structures, which acts as a false barrier to its landing, so its kinetics means little for bulky precursors. r²SCAN+rVV10 would make this slab a magnet, so for states with a moment it ran without spin, and rev-vdW-DF2's change with spin was added. ", "network": "The steps were listed by rule: the loss of each ligand, the scissions of small fragments, chosen transfers of H and of ligands, and the ways to volatile products. A step outside that list may be faster. A metal complex or silane that any of our cycles doses is taken only in the pose in which it lands, even where a step makes it on the face. Some have a form that is lower by 0.2 to about 2 eV, so such a step can be far too slow. No step here joins C* to C2*, which can matter. ", "rates": "Harmonic transition-state theory, on the adsorbates' own modes less a saddle's lowest, with those under 50 cm⁻¹ raised to that, and ideal gases with their full entropy. There's no tunnelling, and equivalent paths count once. Diffusion and a molecule's landing in its adsorbed state are assumed to have no barrier. An atom joins or leaves a solid, with no barrier, as a bare adatom. On a flat face a lone one usually lies well above the solid, so the last ligand may leave more easily at a real step or island. A metal atom can also do so with one of the face's O, as at a kink, and in a further run with one halogen. Either can give etching, which may or may not be real. Where DFT's layers of a compound film's own elements, or of Al or Zn, gather into islands, atoms also pass straight between those and the solids, which can speed etching as well as growth, though a step's values are a lone adatom's. Other atoms first have to leave theirs.", "simulation": "Our own mean-field rate equations, with 15 sites a nm² and nothing fitted to measurements, ran from the clean face for up to 100 cycles. Residues can go on building up for thousands, so even a growth that isn't marked as still changing may later fall, or stop. By-products never return, one with a metal, Si or B but no C or H leaves no faster than its vapour pressure in that functional allows (where it isn't also a reactant, and the calculated solids and 100 Pa of O2 can make it up; RPBE's is often many powers of ten above the others', and can give false etching), and the face keeps its structure. In a cycle, residues stay on top and block the face, and a solid that their chemical potentials favour is only noted. The precursor was also run by itself, on the steps that all its cycles on this face share, and once more with its metal's carbides, nitrides, oxides and phosphides free to grow and one atomic layer of the film within reach. Any carbon of its own can also become graphite, with no barrier, in a third such run, and in no other. In those three its own O, and its N except on a nitride, are crowded as its other fragments are. No other solid has a surface of its own, so the model can miss the growth of an oxide that ends a real window. The cycles ended sooner only where they repeated exactly, or were very slow to integrate. Any others are marked as still changing if their deposit varied by over 5% plus 0.005 atoms a nm² in the last 30, unless they swing. A swing's mean can depend on the time steps. The metal and each calculated compound of the film's two elements can grow, with no barrier to nucleation or to mixing, though a bare metal atom reaches a compound only through its pure solid, and one atomic layer of the earlier film can react in each cycle, or in the whole of a reactant's run by itself. Many windows rest on that depth. Si or B that nothing takes up stays adsorbed, so its dose limits itself by assumption. Bare foreign adatoms that are under 1e-20 a site name no solid, unless the face also holds islands of them, or bare carbon chains.", "crowding": "A fragment's binding weakens as in DFT's layers of it, or of one with the same two or more atoms other than H, and steeply beyond the densest, which a small cell can make too sharp for a large ligand. Any other, and NH3, is raised by the layer's spreading pressure times its van der Waals footprint, and if it's volatile by at most its binding. Any attraction in DFT's layers is left out, unless single atoms gather into islands. A gas with a calculated vapour pressure counts as volatile above 1e-4 Pa, a sharp switch that can itself start or stop the growth. Only this cycle's own layers lend their curves, so another cycle on this face may crowd the same fragment differently. A molecule that may lie on top of the layer takes almost no room, so one that evaporates slowly can pile up past a layer. A metal complex's saddle is raised as its reactants are, and any other by the mean of its two sides. There are no hydrogen bonds between unlike species, so NH3 and H2O are hindered too much. In 5678 of our rev-vdW-DF2 calculations of a fragment or a saddle in a layer of another, made after this rule was chosen, the mean rise was 0.52 eV, and 0.80 eV by this rule, whose mean error was 0.50 eV (77% of the rises' mean size). 40% of those layers were of O, CO, Cl or F, and 75% on pure metals. A full layer can jam, since a step's products need their whole size in it, which can give a false lack of growth. Growth can be very sensitive to those sizes: making one residue 7% smaller cut one cycle's a hundredfold, and giving fragments that differ only in H their own sizes, in place of one, moved some onsets by over 200 K, in several functionals alike. The model also assumes that H crowds only H, that bare metal atoms crowd only each other, that a co-reactant's own O, N, halogen, Si, B, Al or Zn species crowd only each other (but for O beside a halide or oxide precursor), and that all the rest crowd each other. In DFT's layers those groups do crowd each other. The assumption stands in for a real layer's defects and for reactions on top of it, so the groups' amounts can add up to more than a real face holds. One further run has a single group."}, "checks_against_measurements": ["This model missed our pass mark against published processes (70% of each outcome right, and temperatures within 50 K, better than guessing their median and 75% in order). So did an earlier version, whose cases guided its changes. It ran at its own doses, on flat faces, and is fitted to no case, but wasn't built blind to any. Growth counted, self-limited or not, at any temperature that the paper tried, unless one foreign solid stayed favoured. The figures are rev-vdW-DF2's. Its new cases are too few for a pass. Of 6 processes that grew the metal, it grew it in 3, but all of those are just old cases with one more dose. In 6 that grew an oxide or a nitride, it grew no metal, but nothing else either. For 7 precursors, its temperatures of decomposition were a mean 219 K from the published ones (42% of the absolute temperature; +162 K with its sign), or 120 K (23%; +40 K) if their carbon can become graphite, against 85 K for guessing their median. Many of the published ones are only upper bounds, and one is disputed. On the old cases, which are no test of the changes, it grew the metal in 19 of the 24 that did (RPBE in 4, and rev-vdW-DF2 in 2 if every adsorbate crowds every other), and wrongly in 3 of the 11 that didn't. It was off by 78 K (16%; +58 K) in 18 lowest reported temperatures of growth, against 47 K for guessing, and by 267 K (50%; +255 K) in 8 of decomposition, or 126 K (24%; +37 K) with graphite, against 86 K. Temperatures outside 50 to 650 °C count as those ends, and without graphite 9 of the 15 precursors didn't decompose below 650 °C. Most of the processes that grew the metal burn the ligands of Ru, Rh or Ir, and none confirms the model's growth from a chloride, or of a silicide or an aluminide.", "Against the tabulated enthalpies of 26 whole reactions of 12 precursors (halides, carbonyls and RuO₄), for each molecule of precursor, the mean absolute error was 1.57 eV (47% of the mean size) in rev-vdW-DF2, 1.59 (47%) in r²SCAN+rVV10, 1.94 (57%) in optB88-vdW and 1.76 (52%) in RPBE. Every one was too far uphill in every method, so the methods' spread doesn't show this error. VASP repeated three of them in all but RPBE, and was a further 0.05 to 0.36 eV uphill (2% to 13% of the error). In rev-vdW-DF2, 93 differences between them of over 0.3 eV (5.1 on average) were 15% off, and 95% had the right sign. So rev-vdW-DF2 missed our pass mark (0.5 eV and 15%). For 3 that burn two precursors' ligands, the mean absolute error was 5.53 eV (8.9% of the mean size) in rev-vdW-DF2, 4.46 (7.1%) in r²SCAN+rVV10, 5.67 (9.1%) in optB88-vdW and 4.88 (7.8%) in RPBE. So rev-vdW-DF2 missed our pass mark (the same).", "Against 15 barriers of small molecules on Ru, Rh, Ir and NiAl, derived from measurements (three are those of functionals that match molecular beams, one of them RPBE), the mean absolute error was 0.41 eV (46% of the mean size) in rev-vdW-DF2, 0.50 (55%) in r²SCAN+rVV10, 0.35 (39%) in optB88-vdW and 0.16 (18%) in RPBE. On average rev-vdW-DF2 put the 7 from the gas 0.56 eV (77%) too low, the 5 splittings on the surface 0.29 eV (31%) too low and the 3 recombinations 0.28 eV (22%) too high. In rev-vdW-DF2, 29 differences between them of over 0.2 eV (0.87 on average) were 58% off, and 86% had the right sign. So rev-vdW-DF2 missed our pass mark (0.2 eV and 25%, with differences under 50% off and 85% right in sign). RPBE met it. Trends between faces are barely tested. No measured case had a halogen, a precursor or a large ligand, or was on Mo or a silicide.", "Against 9 binding energies of H, O and small molecules on Ru, Rh and Ir, derived from measurements, the mean absolute error was 0.33 eV (29% of the mean size) in rev-vdW-DF2, 0.49 (43%) in r²SCAN+rVV10, 0.33 (29%) in optB88-vdW and 0.29 (25%) in RPBE. In rev-vdW-DF2, all of them were too strong. RPBE's error is mostly that of NH₃ and two alkanes, which it binds too weakly or not at all. In rev-vdW-DF2, 7 differences between them of over 0.2 eV (0.61 on average) were 25% off, and 100% had the right sign. So rev-vdW-DF2 missed our pass mark (0.2 eV and 25%, with differences under 50% off and 85% right in sign). Trends between faces are barely tested. No measured case had a halogen, a precursor or a large ligand, or was on Mo or a compound."], "this_network": {"fragments": 56, "steps": {"with a saddle": 78, "with no saddle on their lowest proposed path": 4, "with an estimated top": 2}, "layers": 20}, "how_steps_are_given": "Each functional's list is the reaction energy and the barrier (electronic, in eV), and log10 of the rate constant per second at 200, 300 and 400 °C. All are for the bare face, and count from reactants that lie apart, so crowding changes them. A rate is the constant times each reactant's coverage, and a landing's is for one site at its dose's pressure. The bonds and the prefactor are rev-vdW-DF2's, and the prefactor goes with the electronic barrier at 300 °C. The lists of fastest steps rank only scissions, chosen transfers and desorption, and not additions or most other reverse steps, which may be faster.", "cycle": {"simulation": "rev-vdW-DF2's at 300 °C", "outcome": "growth, off the film's composition, with solid SiO2 favoured; a dose converts or removes nearly all of the main solid within reach, so the amounts may depend on that assumed depth; the deposit rises steeply with a longer dose of Co(CO)3(NO), to several layers", "its last cycle's balance for each Co atom, to two figures, without traces but with side reactions, which an endless supply of gas can make huge": "Co(CO)3(NO)(g) + 2 SiH3CH3(g) → CoSi2(s) + 0.94 C2H4(g) + 0.066 CO2(g) + 3 CO(g) + 4.1 H2(g) + 0.091 N2(g) + 0.82 NO(g)", "route": "One closed route along that cycle's net flows, for one unit of CoSi2. Others run beside it, so its net reaction needn't be the balance.", "net": {"reaction": "Co(CO)3(NO)(g) + 2 SiH3CH3(g) → CoSi2(s) + C2H4(g) + 3 CO(g) + 4 H2(g) + NO(g)", "electronic energy, and free energy at 200, 300 and 400 °C with each gas at 1 bar, in eV": {"rev-vdW-DF2": [3.94, -0.03, -0.75, -1.47], "r²SCAN+rVV10": [4.09, 0.12, -0.59, -1.32], "optB88-vdW": [4.12, 0.15, -0.56, -1.29], "RPBE": [4.05, 0.08, -0.64, -1.36]}, "agreement": "The functionals agree on the sign at 300 °C, where they differ by up to 0.19 eV, or 30% of its mean size.", "by_other_methods": {"about": "Enthalpy at 298 K, partly from measurement. The gases and the solid's free atoms are in each method, in Gaussians, with rev-vdW-DF2's vibrations. The atoms condense by their elements' measured enthalpies of sublimation (CRC Handbook, 2000), and a compound forms from its elements in rev-vdW-DF2. It has no spin–orbit coupling, whose lowering of a heavy atom would put deposition further downhill. No rate or simulation uses it. Against the tabulated enthalpies of 12 reductions of gaseous halides and oxides by H₂, the mean absolute error was 0.46 eV (20% of the mean size) in ωB97M-V, 0.55 (23%) in ωB97M(2) and 0.35 (15%) in CCSD(T). So ωB97M-V missed our pass mark (0.5 eV and 15%). On the 26 reactions by which the slabs' methods were checked, the mean absolute error was 0.72 eV (21% of the mean size) in ωB97M-V, 0.85 (25%) in ωB97M(2) and 0.32 (9.4%) in CCSD(T). On the 3 that burn ligands, the mean absolute error was 1.68 eV (2.7% of the mean size) in ωB97M-V, 1.68 (2.7%) in ωB97M(2) and 0.32 (2.1%) in CCSD(T) (on the 1 that gave a value). No scored case had Rh or Ir. The double hybrid ωB97M(2) can break down on Ni and Co complexes: it gives 4.0 eV for Ni(CO)4 → Ni + 4 CO, over twice CCSD(T)'s 1.9. No scored case had Co.", "enthalpy_at_25_°C_eV": {"ωB97M-V": 0.61, "ωB97M(2)": 4.3}}}, "doses": [{"dose": "Co(CO)3(NO)", "sum": "Co(CO)3(NO)(g) + Si* → CoSi(s) + 3 CO(g) + NO(g)", "steps": [{"step": "Co(CO)3(NO)(g) → Co(CO)3(NO)*", "rev-vdW-DF2": [-1.92, 0.0, 3.8, 3.7, 3.7], "r²SCAN+rVV10": [-2.33, 0.0, 3.8, 3.7, 3.7], "optB88-vdW": [-1.93, 0.0, 3.8, 3.7, 3.7], "RPBE": [-0.34, 0.0, 0.9, 0.4, 0.2]}, {"step": "Co(CO)3(NO)* → Co(CO)2(NO)* + CO*", "note": "Its top isn't a converged saddle, but is held where a learned potential's was.", "rev-vdW-DF2": [-2.05, 0.0, 13.0, 13.1, 13.1], "r²SCAN+rVV10": [-2.02, 0.0, 13.0, 13.1, 13.1], "optB88-vdW": [-1.99, 0.0, 13.0, 13.1, 13.1], "RPBE": [-2.31, 0.0, 13.0, 13.1, 13.1], "log10_prefactor": 13.1}, {"step": "Co(CO)2(NO)* → Co(CO)(NO)* + CO*", "rev-vdW-DF2": [-0.51, 0.1, 11.8, 12.0, 12.1], "r²SCAN+rVV10": [-0.61, 0.08, 12.0, 12.1, 12.3], "optB88-vdW": [-0.52, 0.1, 11.8, 12.0, 12.1], "RPBE": [-0.57, 0.07, 12.1, 12.2, 12.3], "bonds_at_the_saddle": "Co–C 2.35 Å", "log10_prefactor": 12.9}, {"step": "Co(CO)(NO)* → Co(NO)* + CO*", "rev-vdW-DF2": [0.1, 0.39, 9.2, 10.0, 10.5], "r²SCAN+rVV10": [0.08, 0.45, 8.6, 9.4, 10.0], "optB88-vdW": [0.12, 0.4, 9.2, 9.9, 10.4], "RPBE": [0.1, 0.3, 10.3, 10.8, 11.2], "bonds_at_the_saddle": "Co–C 3.05 Å", "log10_prefactor": 13.4}, {"step": "Co(NO)* → Co* + NO*", "rev-vdW-DF2": [0.57, 0.75, 4.9, 6.3, 7.2], "r²SCAN+rVV10": [0.69, 0.84, 3.9, 5.5, 6.6], "optB88-vdW": [0.56, 0.72, 5.2, 6.5, 7.4], "RPBE": [0.36, 0.66, 5.8, 7.0, 7.9], "bonds_at_the_saddle": "Co–O 2.57 Å", "log10_prefactor": 12.8}, {"step": "CO* → CO(g)", "times": "3", "rev-vdW-DF2": [2.08, 2.08, -5.6, -1.9, 0.6], "r²SCAN+rVV10": [2.26, 2.26, -7.5, -3.5, -0.7], "optB88-vdW": [2.04, 2.04, -5.2, -1.6, 0.9], "RPBE": [1.72, 1.72, -1.7, 1.3, 3.4], "log10_prefactor": 16.4}, {"step": "NO* → NO(g)", "rev-vdW-DF2": [2.54, 2.54, -10.1, -5.6, -2.5], "r²SCAN+rVV10": [2.53, 2.53, -10.1, -5.6, -2.4], "optB88-vdW": [2.47, 2.47, -9.5, -5.1, -2.0], "RPBE": [2.09, 2.09, -5.4, -1.7, 0.9], "log10_prefactor": 16.7}, {"step": "Co* → Co(s)", "note": "r²SCAN+rVV10's energy is left out, since the adatom's borrowed change with spin wouldn't cancel against the solid's own. That functional's simulation still uses it.", "reaction_energy_eV": {"rev-vdW-DF2": -1.12, "optB88-vdW": -1.08, "RPBE": -0.96}}, {"step": "1/2 Co(s) + Si* → 1/2 CoSi2(s)", "times": "2", "reaction_energy_eV": {"rev-vdW-DF2": -0.59, "r²SCAN+rVV10": -0.55, "optB88-vdW": -0.58, "RPBE": -0.57}}, {"step": "CoSi2(s) → CoSi(s) + Si*", "reaction_energy_eV": {"rev-vdW-DF2": 0.09, "r²SCAN+rVV10": 0.16, "optB88-vdW": 0.17, "RPBE": 0.09}}]}, {"dose": "SiH3CH3", "sum": "CoSi(s) + 2 SiH3CH3(g) → CoSi2(s) + C2H4(g) + 4 H2(g) + Si*", "steps": [{"step": "SiH3CH3(g) → SiH3CH3*", "times": "2", "rev-vdW-DF2": [-1.22, 0.0, 5.1, 5.0, 5.0], "r²SCAN+rVV10": [-1.47, 0.0, 5.1, 5.0, 5.0], "optB88-vdW": [-1.11, 0.0, 5.1, 5.0, 5.0], "RPBE": [-0.52, 0.0, 5.1, 5.0, 5.0]}, {"step": "SiH3CH3* → SiH2CH3* + H*, with no saddle by assumption", "times": "2", "note": "Many starts of SiH3CH3* fell apart as they relaxed on the learned potential PET-MAD, so the simulation lets it split and rejoin with no saddle, beside any path that has one. DFT didn't test that.", "reaction_energy_eV": {"rev-vdW-DF2": -0.27, "r²SCAN+rVV10": -0.32, "optB88-vdW": -0.18, "RPBE": -0.16}}, {"step": "SiH2CH3* → SiHCH3* + H*", "times": "2", "rev-vdW-DF2": [-0.05, 0.13, 12.2, 12.4, 12.5], "r²SCAN+rVV10": [-0.12, 0.08, 12.7, 12.8, 12.8], "optB88-vdW": [0.0, 0.18, 11.7, 11.9, 12.1], "RPBE": [-0.06, 0.09, 12.6, 12.7, 12.8], "bonds_at_the_saddle": "Si–H 2.21 Å", "log10_prefactor": 13.5}, {"step": "SiHCH3* → SiCH3* + H*", "times": "2", "rev-vdW-DF2": [0.29, 0.29, 10.3, 10.9, 11.4], "r²SCAN+rVV10": [0.37, 0.37, 9.5, 10.2, 10.8], "optB88-vdW": [0.29, 0.29, 10.4, 11.0, 11.4], "RPBE": [0.28, 0.28, 10.5, 11.1, 11.5], "bonds_at_the_saddle": "Si–H 2.55 Å", "log10_prefactor": 13.5}, {"step": "SiCH3* → CH3* + Si*", "times": "2", "rev-vdW-DF2": [0.19, 0.9, 3.4, 5.0, 6.1], "r²SCAN+rVV10": [0.23, 1.08, 1.5, 3.4, 4.8], "optB88-vdW": [0.2, 0.88, 3.6, 5.2, 6.3], "RPBE": [0.33, 1.01, 2.2, 4.1, 5.3], "bonds_at_the_saddle": "C–Si 2.40 Å", "log10_prefactor": 13.0}, {"step": "CoSi(s) + Si* → CoSi2(s)", "reaction_energy_eV": {"rev-vdW-DF2": -0.09, "r²SCAN+rVV10": -0.16, "optB88-vdW": -0.17, "RPBE": -0.09}}, {"step": "CH3* → CH2* + H*", "times": "2", "rev-vdW-DF2": [0.46, 0.5, 8.5, 9.3, 9.9], "r²SCAN+rVV10": [0.53, 0.57, 7.9, 8.8, 9.4], "optB88-vdW": [0.46, 0.53, 8.2, 9.1, 9.7], "RPBE": [0.51, 0.57, 7.9, 8.8, 9.4], "bonds_at_the_saddle": "C–H 1.79 Å", "log10_prefactor": 13.8}, {"step": "2 CH2* → C2H4*", "rev-vdW-DF2": [-0.65, 0.44, 8.0, 8.8, 9.4], "r²SCAN+rVV10": [-0.63, 0.47, 7.7, 8.6, 9.2], "optB88-vdW": [-0.61, 0.5, 7.3, 8.3, 9.0], "RPBE": [-0.7, 0.47, 7.6, 8.5, 9.2], "bonds_at_the_saddle": "C–C 2.05 Å", "log10_prefactor": 12.7}, {"step": "C2H4* → C2H4(g)", "rev-vdW-DF2": [1.32, 1.32, 2.9, 5.2, 6.8], "r²SCAN+rVV10": [1.47, 1.47, 1.4, 3.9, 5.7], "optB88-vdW": [1.27, 1.27, 3.5, 5.7, 7.2], "RPBE": [0.69, 0.69, 9.6, 10.8, 11.5], "log10_prefactor": 16.8}, {"step": "2 H* → H2*", "times": "4", "rev-vdW-DF2": [-0.21, 0.22, 11.6, 12.0, 12.3], "r²SCAN+rVV10": [-0.26, 0.16, 12.2, 12.5, 12.7], "optB88-vdW": [-0.2, 0.26, 11.1, 11.6, 11.9], "RPBE": [-0.21, 0.26, 11.1, 11.6, 11.9], "bonds_at_the_saddle": "H–H 1.97 Å", "log10_prefactor": 13.9}, {"step": "H2* → H2(g)", "times": "4", "rev-vdW-DF2": [0.66, 0.66, 8.5, 9.6, 10.3], "r²SCAN+rVV10": [0.83, 0.83, 6.6, 8.0, 9.0], "optB88-vdW": [0.59, 0.59, 9.2, 10.2, 10.8], "RPBE": [0.44, 0.44, 10.8, 11.5, 11.9], "log10_prefactor": 15.3}]}]}, "competing_reactions": {"fastest_steps_of_each_reactant_and_ligand": {"Co(CO)3(NO)*": [{"step": "Co(CO)3(NO)* → Co(CO)3* + NO*", "note": "Its top isn't a converged saddle, but is held where a learned potential's was.", "rev-vdW-DF2": [-1.47, 0.0, 13.0, 13.1, 13.1], "r²SCAN+rVV10": [-1.44, 0.0, 13.0, 13.1, 13.1], "optB88-vdW": [-1.39, 0.0, 13.0, 13.1, 13.1], "RPBE": [-1.76, 0.0, 13.0, 13.1, 13.1], "log10_prefactor": 13.1}, {"step": "Co(CO)3(NO)* → Co(CO)2(NO)* + CO*", "values": "as above"}, {"step": "Co(CO)3(NO)* → Co(CO)3(NO)(g)", "rev-vdW-DF2": [1.92, 1.92, -1.0, 2.5, 4.9], "r²SCAN+rVV10": [2.33, 2.33, -5.4, -1.1, 1.8], "optB88-vdW": [1.93, 1.93, -1.1, 2.3, 4.8], "RPBE": [0.34, 0.34, 13.0, 13.1, 13.1], "log10_prefactor": 19.3}], "SiH3CH3*": [{"step": "SiH3CH3* → SiH2CH3* + H*, with no saddle by assumption", "values": "as above"}, {"step": "SiH3CH3* → SiH2CH3* + H*", "rev-vdW-DF2": [-0.27, 0.2, 11.6, 11.9, 12.1], "r²SCAN+rVV10": [-0.32, 0.23, 11.3, 11.7, 12.0], "optB88-vdW": [-0.18, 0.23, 11.3, 11.6, 11.9], "RPBE": [-0.16, 0.22, 11.3, 11.7, 12.0], "bonds_at_the_saddle": "Si–H 2.55 Å", "log10_prefactor": 13.7}, {"step": "SiH3CH3* → SiH3CH3(g)", "rev-vdW-DF2": [1.22, 1.22, 3.9, 6.0, 7.5], "r²SCAN+rVV10": [1.47, 1.47, 1.2, 3.8, 5.6], "optB88-vdW": [1.11, 1.11, 5.0, 7.0, 8.3], "RPBE": [0.52, 0.52, 11.3, 12.2, 12.7], "log10_prefactor": 16.7}], "CO*": [{"step": "CO* → CO(g)", "values": "as above"}, {"step": "CO* → C* + O*", "rev-vdW-DF2": [1.45, 2.74, -16.5, -11.6, -8.1], "r²SCAN+rVV10": [1.52, 2.84, -17.6, -12.5, -8.9], "optB88-vdW": [1.36, 2.79, -17.1, -12.0, -8.5], "RPBE": [2.04, 3.03, -19.7, -14.2, -10.3], "bonds_at_the_saddle": "C–O 1.86 Å", "log10_prefactor": 12.5}], "NO*": [{"step": "NO* → N* + O*", "rev-vdW-DF2": [-1.33, 0.94, 2.4, 4.0, 5.2], "r²SCAN+rVV10": [-1.61, 0.88, 3.0, 4.5, 5.6], "optB88-vdW": [-1.51, 0.87, 3.1, 4.6, 5.7], "RPBE": [-0.88, 1.24, -0.8, 1.4, 2.9], "bonds_at_the_saddle": "N–O 1.62 Å", "log10_prefactor": 12.3}, {"step": "NO* → NO(g)", "values": "as above"}]}, "the_precursor_alone": {"about": "One dose and purge of the precursor on the clean face at 400 °C, in rev-vdW-DF2's simulation.", "gases_given_off_less_taken_up_per_nm2": {"CO(g)": 100, "Co(CO)3(NO)(g)": -34, "NO(g)": 20, "N2(g)": 6.7, "CO2(g)": 1.1}, "left_on_each_nm2": {"O*": 12, "Co*": 0.12}, "one_of_its_routes": "Co(CO)3(NO)(g) → Co(s) + 3 CO(g) + NO(g)", "steps": [{"step": "Co(CO)3(NO)(g) → Co(CO)3(NO)*", "values": "as above"}, {"step": "Co(CO)3(NO)* → Co(CO)2(NO)* + CO*", "values": "as above"}, {"step": "Co(CO)2(NO)* → Co(CO)(NO)* + CO*", "values": "as above"}, {"step": "Co(CO)(NO)* → Co(NO)* + CO*", "values": "as above"}, {"step": "Co(NO)* → Co* + NO*", "values": "as above"}, {"step": "CO* → CO(g)", "times": "3", "values": "as above"}, {"step": "NO* → NO(g)", "values": "as above"}, {"step": "Co* → Co(s)", "values": "as above"}]}, "by_thermodynamics": {"about": "Each reactant's most favourable overall reaction by itself or with the film, whatever its rate, among the calculated solids and this network's gases, by rev-vdW-DF2's free energy at 300 °C.", "Co(CO)3(NO)": {"reaction": "13/2 CoSi(s) + Co(CO)3(NO)(g) → 15/4 Co2Si(s) + 1/4 Si3N4(s) + 2 SiO2(s) + 3 C(s)", "electronic energy, and free energy at 200, 300 and 400 °C with each gas at 1 bar, in eV": {"rev-vdW-DF2": [-11.88, -10.16, -9.83, -9.49], "r²SCAN+rVV10": [-13.62, -11.89, -11.56, -11.22], "optB88-vdW": [-12.88, -11.16, -10.83, -10.49], "RPBE": [-9.12, -7.4, -7.07, -6.73]}, "agreement": "The functionals agree on the sign at 300 °C, where they differ by up to 4.49 eV, or 46% of its mean size."}, "SiH3CH3": {"reaction": "SiH3CH3(g) → SiC(s) + 3 H2(g)", "electronic energy, and free energy at 200, 300 and 400 °C with each gas at 1 bar, in eV": {"rev-vdW-DF2": [-0.01, -1.2, -1.38, -1.57], "r²SCAN+rVV10": [0.08, -1.11, -1.29, -1.48], "optB88-vdW": [0.03, -1.17, -1.35, -1.53], "RPBE": [0.6, -0.59, -0.77, -0.96]}, "agreement": "The functionals agree on the sign at 300 °C, where they differ by up to 0.61 eV, or 51% of its mean size."}}, "decomposition_in_the_gas": {"method": "Single points in Gaussian bases in our DFT code, on PBE0-D3(BJ) structures, for the single steps that a search with the learned potential OrbMol-v2 found likeliest. Saddles have transition-state theory's rates, and bonds that break without one a ceiling, from rejoining at every collision. The rates are for 10 Pa of the vapour in 100 Pa of N2, and are forward ones alone, so less is lost where the products rejoin. Surfaces, chains and routes of several steps aren't counted, and can be far faster. Against 5 measured rates of silanes' and aluminium alkyls' eliminations at high pressure, the rates were off by a mean factor of 18.1 in ωB97M-V, 19.8 in PBE0-D3(BJ) and 86.0 in r²SCAN-D4. As free-energy barriers, in ωB97M-V, 8 differences between them of over 0.2 eV (0.68 on average) were 29% off, and 100% had the right sign. So ωB97M-V missed our pass mark (tenfold, with differences under 50% off and 85% right in sign). No transition metal's rate was checked, nor the slowing at low pressure. These rates aren't in the simulation.", "Co(CO)3(NO)": {"fastest_at_400_°C": "Co(CO)3(NO) → Co(CO)2(NO) + CO", "doubts": ["Some of these results are doubtful; see the notes after them."], "log10 of a ceiling on the calculated channels' forward rate per second at 200, 300 and 400 °C": {"ωB97M-V": [3.1, 4.5, 5.4], "PBE0-D3(BJ)": [1.3, 3.2, 4.4], "r²SCAN-D4": [-2.5, 0.6, 2.5], "ωB97M(2)": [-10.8, -5.6, -2.1]}, "notes_on_the_results": {"doubts": ["The energy of Co(CO)3(NO) → Co(CO)2(NO) + CO by ωB97M(2) lies 78 kJ/mol outside the other functionals' 125 to 198 (all electronic). Either side may be wrong.", "CCSD(T)'s energy of Co(CO)3(NO) → Co(CO)2(NO) + CO isn't given, as its restricted orbitals can't hold opposed spins."]}}, "SiH3CH3": {"fastest_at_400_°C": "SiH3CH3 → SiHCH3 + H2", "doubts": ["This molecule is one of the check's. At 915 °C and high pressure, ωB97M-V's rate for single molecules is 1.8 times too slow."], "log10 of the calculated channels' forward rate per second at 200, 300 and 400 °C": {"ωB97M-V": [-14.1, -9.2, -5.7], "PBE0-D3(BJ)": [-12.9, -8.2, -4.9], "r²SCAN-D4": [-12.6, -7.9, -4.7], "ωB97M(2)": [-15.1, -10.0, -6.4], "CCSD(T)": [-14.6, -9.5, -6.0]}}}}, "simulated_growth": {"about": "Simulated every 25 °C. Growth is the metal's atoms a nm² in the last cycle, and counts from 0.15. It's unlimited, as in chemical vapour deposition, if it's over 30 or if a dose of the precursor by itself still deposits over a quarter as much after 200 to 1,900 s of it, on the shared steps, which lack any traps or routes that this cycle's add. That deposit may then still be changing, by tenfold or more. What one reactant deposits otherwise is named at about that share, and etching is a net loss of the metal. Such rates assume an endless supply of gas. Self-limited growth needn't be saturated, since the cycle may clear the residues that stop a reactant by itself. A window is where growth is self-limited, the metal's share of the deposit is within 9 at.% of the film's, the precursor doesn't go on depositing with its residues, and no foreign solid is named. One is named only if it's favoured at the end of every dose (in unlimited growth, of the precursor's), among the elements and the incomplete set of compounds, nearly all binary, that were calculated. The face also has to hold over one atom a nm² of each of its foreign elements, even if only in whole ligands, so a solid may be favoured within a window too. Of several, the one that gains most for each of its atoms is named, though another may be more stable. Where the cycles swing, and no solid passes that test in all of them, one that passes it in over half of them is named. Here the precursor by itself gets up to 2,900 s, which end in up to 600 doses of 2 s. Wherever growth passed those tests as self-limited, up to five cycles were also run with the precursor's dose 100 times as long, and likewise with that of any co-reactant with Al or Zn. The precursor's part of a deposit is its metal, and that co-reactant's is all the rest. Unless that part was then under 4.5 atoms a nm², or under 7.5 times the usual growth, whole runs followed with the dose 10 and 100 times as long, and one that swings gives its mean. A rise from one length to the next is steep if each usual dose's length adds over 0.15 atoms a nm², and over a quarter of the usual growth. Growth doesn't count as self-limited where that part passes 45 atoms a nm² (80 for the precursor on a metal, with a co-reactant of Si or B, or with one of Al or Zn where the precursor alone deposits under 0.15) with or after a steep rise, even if it then levels off. Where the hundredfold dose gave under 45, but over 13.5 and over 22.5 times the usual growth, a dose 1,000 times as long was run too, which counts only if its own rise is steep. All those runs start from the clean face, which a longer dose can poison sooner, so a rise can be missed. The amounts are given up to 400 °C, and not for the further runs. All four functionals put every checked deposition from a halide, a carbonyl or RuO4 too far uphill, by about half of its enthalpy's mean size, so a lack of growth, or etching, may be false even where they agree.", "doubt": "Any metal from the precursor by itself grows at this compound face's rates, though it would soon cover the face, so such growth may be false. The precursor's carbon has no sink in the model's main runs, so any that stays shuts the face, and limits the growth by assumption. A lack of deposition by the precursor alone, or a window's upper end, is therefore no sign that it's stable. In the other limit, if its carbon can also become graphite with no barrier, which may be too easy, the precursor alone first goes on depositing at 200 °C in rev-vdW-DF2. Only bare C atoms and chains become graphite, so any other fragments can jam the face, and delay that by over 100 K. Growth counts as self-limited at 250 to 575 °C in RPBE, though it's unlimited at a lower temperature. Only thresholds tell the two apart, so it may still rise in step with the dose. At 150 °C in optB88-vdW the cycles don't settle, but swing, and their mean is given. Such swings need the model's uniform layer, and may not be real. In rev-vdW-DF2 at 225 to 400 °C a dose converts or removes nearly all of the main solid in the one layer within reach, so with a deeper reach it might go on. Near or below the simulated amounts of N* and O*, DFT's layers rebuild the face or react, so their saturation is unsure, and a real face may go on reacting.", "rev-vdW-DF2": {"outcomes": {"50 to 150 °C": "no growth of CoSi, with solid Si3N4 favoured", "175 to 200 °C": "self-limited growth, off the film's composition, with solid Si3N4 favoured", "225 to 300 °C": "growth, off the film's composition, with solid SiO2 favoured; a dose converts or removes nearly all of the main solid within reach, so the amounts may depend on that assumed depth; the deposit rises steeply with a longer dose of Co(CO)3(NO), to several layers", "325 to 425 °C": "self-limited growth, off the film's composition, with solid SiO2 favoured; a dose converts or removes nearly all of the main solid within reach, so the amounts may depend on that assumed depth", "450 °C": "self-limited growth, off the film's composition, with solid C favoured; a dose converts or removes nearly all of the main solid within reach, so the amounts may depend on that assumed depth", "475 °C": "growth, off the film's composition, with solid C favoured; a dose converts or removes nearly all of the main solid within reach, so the amounts may depend on that assumed depth; the deposit rises steeply with a longer dose of Co(CO)3(NO), to several layers", "500 °C": "unlimited growth, off the film's composition, with solid SiO2 favoured; a dose converts or removes nearly all of the main solid within reach, so the amounts may depend on that assumed depth", "525 °C": "growth, off the film's composition, with solid C favoured; a dose converts or removes nearly all of the main solid within reach, so the amounts may depend on that assumed depth; the deposit rises steeply with a longer dose of Co(CO)3(NO), to several layers", "550 to 600 °C": "unlimited growth, off the film's composition, with solid SiO2 favoured; a dose converts or removes nearly all of the main solid within reach, so the amounts may depend on that assumed depth", "625 to 650 °C": "unlimited growth, off the film's composition, with solid SiO2 favoured; a dose converts or removes nearly all of the main solid within reach, so the amounts may depend on that assumed depth; the precursor by itself deposits more if its residues can form CoN (which is unstable to its elements at 300 °C, and so stands for an impure film)"}, "°C": [100, 150, 200, 250, 300, 350, 400], "Co in a cycle": [0, 0.083, 6.0, 11, 18, 27, 29], "Si in a cycle": [0, 0.17, 12, 22, 36, 54, 58], "Co from the precursor alone, with no sink for its carbon": [0, 0, 0.0068, 0.53, 1.5, 2.2, 2.9], "the same if its residues can form solids": [0, 0.0092, 0.42, 1.2, 1.5, 2.2, 2.9], "Co from the precursor alone, if its residues can form solids, and its carbon graphite, with no barrier": [0, 0.0092, 0.41, 1.2, 1.5, 2.2, 2.9], "atoms a nm² in a cycle with longer doses of Co(CO)3(NO)": {"200 °C": {"times as long": [1, 10, 100], "Co": [6.0, 38, 26], "Si": [12, 76, 52]}, "225 °C": {"times as long": [1, 10, 100], "Co": [10, 44, 240], "Si": [21, 89, 470]}, "250 °C": {"times as long": [1, 10, 100], "Co": [11, 55, 260], "Si": [22, 110, 520]}, "275 °C": {"times as long": [1, 10, 100], "Co": [14, 68, 260], "Si": [28, 140, 510]}, "300 °C": {"times as long": [1, 10, 100], "Co": [18, 74, 240], "Si": [36, 150, 480]}, "325 °C": {"times as long": [1, 10, 100], "Co": [23, 75, 220], "Si": [46, 150]}, "350 °C": {"times as long": [1, 10, 100], "Co": [27, 74, 220], "Si": [54, 150, 430]}}, "still_changing_in_the_last_cycle": "125 °C", "C left in broken ligands by its first dose": [0, 0, 0, 0, 0, 0, 0], "at_150_°C_where_the_cycles_give_no_growth": {"left_on_each_nm2": {"O*": 7.5, "N*": 5.2}, "most_limiting_step": "NO* → NO(g), in the dose and purge of Co(CO)3(NO). Its barrier on the bare face is 2.54 eV. Made ten times faster both ways, it raises the growth a few cycles later from 0.083 to 0.14, the most of 24 tried that pile up no residue. Over the last 20 of 200 more cycles the mean growth is 0.15 with that haste, and 0.077 without."}}, "r²SCAN+rVV10": {"outcomes": {"50 °C": "no growth of CoSi, with solid Si3N4 favoured", "75 to 100 °C": "no growth of CoSi, with solid C favoured", "125 to 175 °C": "no growth of CoSi, with solid Si3N4 favoured", "200 °C": "no growth of CoSi, with solid Si3N4 favoured; the precursor by itself deposits more if its residues can form Co3O4", "225 °C": "self-limited growth, off the film's composition, with solid Si3N4 favoured; the precursor by itself deposits more if its residues can form Co3O4", "250 °C": "growth, off the film's composition, with solid Si3N4 favoured; the deposit rises steeply with a longer dose of Co(CO)3(NO), to several layers; the precursor by itself deposits more if its residues can form CoN (which is unstable to its elements at 300 °C, and so stands for an impure film)", "275 to 400 °C": "unlimited growth, off the film's composition, with solid SiO2 favoured; a dose converts or removes nearly all of the main solid within reach, so the amounts may depend on that assumed depth; the precursor by itself deposits more if its residues can form CoN (which is unstable to its elements at 300 °C, and so stands for an impure film)", "425 to 575 °C": "unlimited growth, off the film's composition, with solid C favoured; the precursor by itself deposits more if its residues can form CoN (which is unstable to its elements at 300 °C, and so stands for an impure film)", "600 °C": "unlimited growth, off the film's composition, with solid C favoured; a dose converts or removes nearly all of the main solid within reach, so the amounts may depend on that assumed depth; the precursor by itself deposits more if its residues can form CoO", "625 to 650 °C": "unlimited growth, off the film's composition, with solid SiO2 favoured; a dose converts or removes nearly all of the main solid within reach, so the amounts may depend on that assumed depth; the precursor by itself deposits more if its residues can form CoO"}, "°C": [100, 150, 200, 250, 300, 350, 400], "Co in a cycle": [0, 0.015, 0.095, 130, 150], "Si in a cycle": [0, 0.031, 270, 300], "Co from the precursor alone, with no sink for its carbon": [0, 0, 0.02, 0.022, 0.1, 12], "the same if its residues can form solids": [0, 0, 0.49], "Co from the precursor alone, if its residues can form solids, and its carbon graphite, with no barrier": [0, 0, 0.49], "atoms a nm² in a cycle with longer doses of Co(CO)3(NO)": {"225 °C": {"times as long": [1, 10, 100], "Co": [0.34, 0.83], "Si": [0.67, 1.6, 6.6]}, "250 °C": {"times as long": [1, 10, 100], "Co": [200, 2100], "Si": [400, 4200]}}, "still_changing_in_the_last_cycle": "150 and 225 to 250 °C", "earlier_cycles_that_did_grow_where_the_last_doesn't,_if_ten_or_more": {"175 °C": 12}, "C left in broken ligands by its first dose": [0, 0, 0, 0, 0, 0, 0], "at_200_°C_where_the_cycles_give_no_growth": {"most_limiting_step": "2 N* → N2*, in the dose and purge of Co(CO)3(NO). Its barrier on the bare face is 1.98 eV. Made ten times faster both ways, it raises the growth a few cycles later from 0.096 to 0.27, the most of 5 tried that pile up no residue. Over the last 20 of 200 more cycles the mean growth is 0.19 with that haste, and 0.091 without."}}, "optB88-vdW": {"outcomes": {"50 °C": "no growth of CoSi, with solid SiO2 favoured", "75 °C": "no growth of CoSi, with solid C favoured", "100 to 125 °C": "no growth of CoSi, with solid Si3N4 favoured", "150 °C": "no growth of CoSi, with solid SiO2 favoured", "175 to 200 °C": "no growth of CoSi, with solid Si3N4 favoured; the precursor by itself deposits more if its residues can form CoN (which is unstable to its elements at 300 °C, and so stands for an impure film)", "225 °C": "self-limited growth, off the film's composition, with solid SiO2 favoured; the precursor by itself deposits more if its residues can form CoN (which is unstable to its elements at 300 °C, and so stands for an impure film)", "250 to 300 °C": "growth, off the film's composition, with solid SiO2 favoured; the deposit rises steeply with a longer dose of Co(CO)3(NO), to several layers; the precursor by itself deposits more if its residues can form CoN (which is unstable to its elements at 300 °C, and so stands for an impure film)", "325 to 375 °C": "growth, off the film's composition, with solid SiO2 favoured; the deposit rises steeply with a longer dose of Co(CO)3(NO), to several layers", "400 to 450 °C": "self-limited growth, off the film's composition, with solid SiO2 favoured; a dose converts or removes nearly all of the main solid within reach, so the amounts may depend on that assumed depth", "475 to 500 °C": "growth, off the film's composition, with solid SiO2 favoured; a dose converts or removes nearly all of the main solid within reach, so the amounts may depend on that assumed depth; the deposit rises steeply with a longer dose of Co(CO)3(NO), to several layers", "525 °C": "growth, off the film's composition, with solid C favoured; a dose converts or removes nearly all of the main solid within reach, so the amounts may depend on that assumed depth; the deposit rises steeply with a longer dose of Co(CO)3(NO), to several layers", "550 to 650 °C": "unlimited growth, off the film's composition, with solid SiO2 favoured; a dose converts or removes nearly all of the main solid within reach, so the amounts may depend on that assumed depth"}, "°C": [100, 150, 200, 250, 300, 350, 400], "Co in a cycle": [0, 0.01, 0.098, 0.7, 3.5, 6.5, 11], "Si in a cycle": [0, 0.02, 0.2, 6.9, 13, 21], "Co from the precursor alone, with no sink for its carbon": [0, 0.0059, 0, 0.023, 0.17, 0.32, 0.39], "the same if its residues can form solids": [0, 0.0092, 1.1, 0.87, 0.74, 0.66], "Co from the precursor alone, if its residues can form solids, and its carbon graphite, with no barrier": [0, 0.0092, 1.1, 0.87, 0.74, 0.66], "atoms a nm² in a cycle with longer doses of Co(CO)3(NO)": {"225 °C, where a longer dose's amounts are still changing": {"times as long": [1, 10, 100], "Co": [0.7, 0.89, 2.5], "Si": [1.8, 5.0]}, "250 °C, where a longer dose's amounts are still changing": {"times as long": [1, 10, 100, 1000], "Co": [0.7, 1.9, 16, 210], "Si": [3.7, 33, 410]}, "275 °C": {"times as long": [1, 10, 100], "Co": [17, 110], "Si": [5.5, 34, 210]}, "300 °C": {"times as long": [1, 10, 100], "Co": [3.5, 20, 110], "Si": [6.9, 41, 220]}, "325 °C": {"times as long": [1, 10, 100], "Co": [4.8, 26, 110], "Si": [9.6, 52, 220]}, "350 °C": {"times as long": [1, 10, 100], "Co": [6.5, 31, 100], "Si": [13, 63, 210]}, "375 °C": {"times as long": [1, 10, 100], "Co": [8.4, 32, 94], "Si": [17, 64, 190]}, "400 °C": {"times as long": [1, 10, 100], "Co": [11, 32, 89], "Si": [21, 63]}}, "still_changing_in_the_last_cycle": "200 to 225 °C", "where_the_layer_swings_from_cycle_to_cycle_so_that_the_last_ones'_mean_is_given": "150 °C", "C left in broken ligands by its first dose": [0, 0, 0, 0, 0, 0, 0], "at_200_°C_where_the_cycles_give_no_growth": {"left_on_each_nm2": {"Si*": 13, "N*": 6.9, "O*": 5.7}, "most_limiting_step": "Co(CO)(NO)* → Co(NO)* + CO*, in the dose and purge of Co(CO)3(NO). Its barrier on the bare face is 0.40 eV. Made ten times faster both ways, it raises the growth a few cycles later from 0.095 to 0.94, the most of 19 tried that pile up no residue. Over the last 20 of 200 more cycles the mean growth is 0.87 with that haste, and 0.1 without."}}, "RPBE": {"outcomes": {"50 to 200 °C": "no growth of CoSi, with solid Si3N4 favoured", "225 °C": "unlimited growth, off the film's composition, with solid Si3N4 favoured", "250 to 275 °C": "self-limited growth, off the film's composition, with solid Si3N4 favoured", "300 to 325 °C": "self-limited growth, off the film's composition, with solid SiO2 favoured", "350 to 575 °C": "self-limited growth, off the film's composition", "600 to 650 °C": "growth, off the film's composition; the deposit rises steeply with a longer dose of Co(CO)3(NO), to several layers"}, "°C": [100, 150, 200, 250, 300, 350, 400], "Co in a cycle": [0.034, 0.042, 0.14, 0.6, 1.0, 1.5, 2.1], "Si in a cycle": [0.068, 0.084, 0.28, 1.2, 2.1, 3.0, 4.2], "Co from the precursor alone, with no sink for its carbon": [0.032, 0.041, 0.072, 0.13, 0.15, 0.16, 0.18], "the same if its residues can form solids": [0.032, 0.042, 0.087, 0.13, 0.15, 0.16, 0.18], "Co from the precursor alone, if its residues can form solids, and its carbon graphite, with no barrier": [0.032, 0.042, 0.087, 0.13, 0.15, 0.16, 0.18], "atoms a nm² in a cycle with longer doses of Co(CO)3(NO)": {"250 °C": {"times as long": [1, 10, 100], "Co": [0.6, 2.1, 14], "Si": [1.2, 4.2, 27]}, "275 °C": {"times as long": [1, 10, 100], "Co": [0.82, 2.9, 16], "Si": [1.6, 5.8, 33]}, "300 °C": {"times as long": [1, 10, 100], "Co": [1.0, 3.6, 18], "Si": [2.1, 7.2, 37]}, "325 °C": {"times as long": [1, 10, 100], "Co": [1.2, 4.2, 20], "Si": [2.5, 8.5, 40]}, "350 °C": {"times as long": [1, 10, 100], "Co": [1.5, 5.1, 21], "Si": [3.0, 10, 42]}, "375 °C": {"times as long": [1, 10, 100], "Co": [1.9, 5.8, 22], "Si": [3.8, 12]}, "400 °C": {"times as long": [1, 10, 100], "Co": [2.1, 5.9, 23], "Si": [4.2, 12, 46]}}, "still_changing_in_the_last_cycle": "50 °C", "earlier_cycles_that_did_grow_where_the_last_doesn't,_if_ten_or_more": {"175 °C": 14, "200 °C": 36}, "C left in broken ligands by its first dose": [0, 0, 0, 0, 0, 0, 0], "at_200_°C_where_the_cycles_give_no_growth": {"left_on_each_nm2": {"Si*": 13, "N*": 6.3, "NO*": 0.95, "O*": 0.78}, "most_limiting_step": "2 N* → N2*, in the dose and purge of SiH3CH3. Its barrier on the bare face is 1.67 eV. Made ten times faster both ways, it raises the growth a few cycles later from 0.14 to 0.26, the most of 27 tried that pile up no residue. Over the last 20 of 200 more cycles the mean growth is 0.22 with that haste, and 0.14 without."}}, "rev-vdW-DF2, if every adsorbate crowds every other": {"50 to 125 °C": "no growth of CoSi, with solid SiO2 favoured", "150 °C": "the equations couldn't be integrated", "175 to 200 °C": "growth, off the film's composition, with solid Si3N4 favoured; the deposit rises steeply with a longer dose of Co(CO)3(NO), to several layers", "225 to 250 °C": "growth, off the film's composition, with solid Si3N4 favoured; a dose converts or removes nearly all of the main solid within reach, so the amounts may depend on that assumed depth; the deposit rises steeply with a longer dose of Co(CO)3(NO), to several layers", "275 °C": "growth, off the film's composition; a dose converts or removes nearly all of the main solid within reach, so the amounts may depend on that assumed depth; the deposit rises steeply with a longer dose of Co(CO)3(NO), to several layers", "300 to 400 °C": "unlimited growth, off the film's composition, with solid SiO2 favoured; a dose converts or removes nearly all of the main solid within reach, so the amounts may depend on that assumed depth", "425 to 475 °C": "self-limited growth, off the film's composition; a dose converts or removes nearly all of the main solid within reach, so the amounts may depend on that assumed depth", "500 to 550 °C": "growth, off the film's composition; a dose converts or removes nearly all of the main solid within reach, so the amounts may depend on that assumed depth; the deposit rises steeply with a longer dose of Co(CO)3(NO), to several layers", "575 to 600 °C": "unlimited growth, off the film's composition, with solid SiO2 favoured; a dose converts or removes nearly all of the main solid within reach, so the amounts may depend on that assumed depth", "625 to 650 °C": "unlimited growth, off the film's composition; the precursor by itself deposits more if its residues can form CoN (which is unstable to its elements at 300 °C, and so stands for an impure film)"}}, "one_simulated_cycle": {"about": "Cycle 14 of rev-vdW-DF2's simulation at 300 °C, on each nm². Only the largest amounts are given.", "doses": [{"dose": "Co(CO)3(NO)", "gases_given_off_less_taken_up": {"CO(g)": 54, "Co(CO)3(NO)(g)": -18, "NO(g)": 15, "N2(g)": 1.6, "CO2(g)": 0.35}, "left_after_its_purge": {"O*": 11, "Si*": 2.0, "N*": 0.51}, "change_in_solids": {"CoSi(s)": 23, "CoSi2(s)": -5.0}}, {"dose": "SiH3CH3", "gases_given_off_less_taken_up": {"H2(g)": 74, "SiH3CH3(g)": -36, "C2H4(g)": 17, "CO(g)": 0.91, "CO2(g)": 0.86, "H2O(g)": 0.24, "CH4(g)": 0.13}, "left_after_its_purge": {"Si*": 15, "O*": 8.3, "N*": 0.46}, "change_in_solids": {"CoSi2(s)": 23, "CoSi(s)": -23}}]}, "simulated_window_up_to_400_°C": {"rev-vdW-DF2": "none", "r²SCAN+rVV10": "none", "optB88-vdW": "none", "RPBE": "none", "agreement": "No functional has one.", "rev-vdW-DF2, if every adsorbate crowds every other": "none", "self-limited growth, without the window's other conditions": {"rev-vdW-DF2": "175 to 200 and 325 to 400 °C", "r²SCAN+rVV10": "225 °C", "optB88-vdW": "225 and 400 °C", "RPBE": "250 to 400 °C"}}}